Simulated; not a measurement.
{"formula": "Ba4Ta2O9", "space_group": "P6_3/m", "property": "point defect", "of": {"defect": "interstitial Ta"}, "method": {"name": "r²SCAN supercell at one k-point, searched from several starting structures in PBEsol, corrected for its size, and set against HSE06's band edges", "program": "VASP 6.6.1, with our DFT code for the band edges and the permittivity, and pydefect 0.10.1 for the correction", "known_error": "This sort of defect wasn't checked systematically, but donors' levels deeper than 0.1 eV were 0.4 eV from measured ones on average, and anion vacancies' 0.6 eV; formation energies were 0.5 eV off for Schottky and Frenkel pairs, nearly all in halides, and a like calculation of neutral oxygen vacancies was 0.8 eV off."}, "notes": ["Charges from +5 to −3 were calculated, in a supercell of 90 atoms whose images lie 10.6 Å apart. There, at one mean-value k-point, away from Γ, VASP relaxed 24 defect structures with PBEsol, and then, with r²SCAN, the best at each charge that the defect held. A relaxation stops, often at its first step in the second functional, once it is predicted to gain under 4 meV more in the first or 8 meV in the second, and that gain is counted. One that runs out of steps may have up to 50 meV left. The size correction (after Kumagai and Oba) uses a static permittivity of 13.6 to 18.7 by axis.", "Each charge's spin was chosen at a k-point that splits degenerate levels, and in PBEsol unless another came close there, so a higher one may be the true one. Only its likeliest places were calculated, so a lower one may have been missed. Only the nearest neighbours are listed, so longer bonds may be left out.", "The remaining notes are on the crystal's structure and ground state.", "In a wide-gap oxide of Ti, V, Nb, Ta, Mo or W, the gap in r²SCAN is typically 0 to 15% below the measured edge of absorption, by our tests."], "caution": "Some of these results are doubtful; see the notes after them.", "structure": {"cell": {"a": 6.095, "c": 16.528}, "sites": [["Ba", "2a", 0, 0, 0.25], ["Ba", "2b", 0, 0, 0], ["Ba", "4f", "1/3", "2/3", 0.1336], ["Ta", "4f", "1/3", "2/3", 0.6596], ["O", "6h", 0.4738, 0.046, 0.25], ["O", "12i", 0.1089, 0.3562, 0.6084]], "relaxed_in": "r²SCAN", "starting_structure": "a calculated one from the Materials Project"}, "values": {"stable_charges": null, "transition_levels": null, "formation_energy_with_fermi_level_at_valence_band_top_eV": null, "formation_energy_with_fermi_level_in_mid_gap_eV": null}, "ground_state": {"method": "r²SCAN", "program": "our DFT code", "energy_above_hull_meV_per_atom": 0, "magnetic_order": "none"}, "notes_on_the_results": {"notes": ["The band edges are HSE06's, by our DFT code, 5.6 eV apart. Aligned by the mean electrostatic potential, HSE06's valence-band top lies 0.73 eV below r²SCAN's, and its conduction-band bottom 0.30 eV above r²SCAN's, whose gap is 4.55 eV with the supercell's settings. These values leave out spin–orbit coupling, which hardly changes the ground state's gap. Unless it is said below, a deep level stays put while those edges move, so its depth changes by that edge's shift.", "The defect's levels aren't settled, since at a charge of +1 a run didn't finish or didn't settle, and at a charge of +5 and −3 the whole cell rearranged. Started from the same rearrangement, the perfect supercell gains nothing that matters in PBEsol, so the rearrangement is the defect's own, and reaches too far for this cell.", "The study goes on without counting those runs of the defect, so none of the numbers below is settled. That leaves no calculated state at a charge of +5, though one there may be stable. It may lie far lower, so any formation energy below may be far too high, and any charge beyond those that were calculated is a guess. As the Fermi level rises through the gap, the defect's charge goes from +4 to +3, then +2, then +1, then 0, then −1, then −2, then −3. (+4/+3) lies 2.03 eV above the valence-band top and 3.56 eV below the conduction-band bottom. (+3/+2) lies 3.74 eV above the valence-band top and 1.85 eV below the conduction-band bottom. (+2/+1) lies 4.32 eV above the valence-band top and 1.27 eV below the conduction-band bottom. (+1/0) lies 4.53 eV above the valence-band top and 1.06 eV below the conduction-band bottom. (0/−1) lies 4.74 eV above the valence-band top and 0.85 eV below the conduction-band bottom. (−1/−2) lies 5.07 eV above the valence-band top and 0.52 eV below the conduction-band bottom. (−2/−3) lies 5.15 eV above the valence-band top and 0.44 eV below the conduction-band bottom.", "At a charge of +3, it has 4 O at 1.96 to 1.99 Å, and 2 O atoms have moved 0.8 Å towards it. At a charge of +2, with one unpaired electron and 75% of the atoms' spin on one Ta, it has 4 O at 2.02 to 2.05 Å, and 2 O atoms have moved 0.8 Å towards it. At a charge of +4, with one unpaired electron and 75% of the atoms' spin on one Ta, it has 4 O at 1.94 Å, and 2 O atoms have moved 0.8 Å towards it. At a charge of +1, with two unpaired electrons and 60% of the atoms' spin on one Ta, it has 4 O at 2.09 to 2.13 Å. At a charge of 0, with one unpaired electron and 82% of the atoms' spin on one Ta, it has 4 O at 2.15 to 2.17 Å.", "Formation energy, not settled: 1.44 eV with the Fermi level in mid-gap (−8.98 eV at the valence-band top and 3.83 eV at the conduction-band bottom), under the conditions of growth that favour the defect most, with a chemical potential, counted from the element at 0 K, of 0.00 eV for Ta, in equilibrium with elemental Ta. Under the conditions that favour it least, it costs 10.45 eV more. Where the energy is below zero, the defect would form until it had moved the Fermi level.", "At a charge of +4 the defect can capture an electron from the conduction-band bottom, which frees 3.56 eV. Its luminescence isn't settled, since its levels aren't, so these numbers are only for information. The atoms then move, by 3.3 amu^½ Å in mass-weighted distance, and give 0.65 eV to phonons, so the emission peaks at 2.91 eV. Of that relaxation, 0.28 eV is the correction for the cell's size, mostly for the ions' polarisation beyond it. The motion and its forces are only those within the cell. By the forces that set off that motion, the phonons' mean energy is 60 meV, and so the Huang–Rhys factor is 11. That makes the band 0.46 eV wide at half its height in the cold, and 0.51 eV at 300 K. The two states' parabolas cross 3.3 eV up, which is the classical barrier to capture without light. Any error in HSE06's gap passes into these energies.", "At a charge of +5, +3, +1, −1 and −3 at least one starting structure didn't settle, or rearranged the whole cell, and is left out. Where Ta has a partly filled d or f shell, its levels are less sure, since r²SCAN misplaces such a shell. The spin isn't settled, since with no unpaired electrons the charge of −1 lies only about 0.05 eV higher than with two; and with one unpaired electron the charge of −2 lies only about 0.06 eV higher than with three.", "These further numbers aren't settled. States at a charge of +5 and −3 aren't counted, since the whole cell rearranged. If they are counted, then by r²SCAN's own states, at +5, +4, +3, +2, +1, 0, −1, −2 and −3, (+5/+3) lies 2.49 eV below the conduction-band bottom, and (0/−3) lies 0.93 eV below the conduction-band bottom. The formation energy in mid-gap is then 0.83 eV, under the conditions of growth that favour the defect most.", "The remaining notes are on the crystal's structure and ground state.", "The crystal's relaxation began in space group P2_1/c with 60 atoms in the primitive cell, and ended within 0.03 Å of the higher symmetry of space group P6_3/m."]}, "run_times": {"this_property": ["Our DFT code, HSE06 single point with band energies (30 atoms, 18 k-points, bands at 1 k-point): 2.2 min on 16 vCPUs (AMD EPYC).", "Our DFT code, r²SCAN single point with band energies (30 atoms, 50 k-points, bands at 4 k-points): 20 s on 4 vCPUs (AMD EPYC).", "Our DFT code, r²SCAN DFPT Γ-point phonons, permittivity and Born charges with their ground state (30 atoms, 32 k-points, further k-points of its own for the field's response): 2.1 min on 16 vCPUs (AMD EPYC).", "pydefect, finite-size charge corrections, 34 runs: 2 to 4 s each on 4 vCPUs, summing to 85 s.", "Its runs, timed or not, include those on the perfect crystal, and any on an element, but not those behind its hull of competing phases."]}}